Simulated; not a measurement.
{"formula": "Mg3In3Sn2", "space_group": "Pmmm", "property": "Mössbauer parameters", "of": {"nucleus": "119Sn"}, "method": {"name": "r²SCAN", "program": "dft", "known_error": "In our tests its isomer shifts missed 27 measured ones by 0.12 mm/s on average, and its splittings were typically a quarter off, and too large for tin(II)."}, "notes": ["The parameters are for atoms at rest. Velocities are for the γ ray of 23.87 keV. The splitting has the sign of eQVzz, for the excited level's tabulated quadrupole moment Q of −132 mb (Stone, IAEA, INDC(NDS)-0833, 2021).", "The isomer shift is against CaSnO₃ or SnO₂, from the density at the nucleus by a straight line that is fitted to the measured shifts of 27 sites. How well it ranks similar crystals hasn't been tested.", "Spin–orbit coupling is left out, which can move the gradients at and beside In and Sn. In our tests it moved some heavy elements' by next to nothing, and Bi's in Bi₂Se₃ by over half.", "The remaining notes are on the crystal's structure and ground state.", "r²SCAN puts grey tin, the reference for Sn, about 0.1 eV per atom too far below white tin, the metal (against the real difference in Mehl et al., arXiv:2010.07168). So a metal's formation energy can be about 0.1 eV too high for each Sn atom, as our fit to measured intermetallics also finds, with a wide scatter. That changes its energy above the hull only where elemental Sn is a competing phase."], "structure": {"cell": {"a": 4.632, "b": 4.639, "c": 8.921}, "sites": [["Mg", "1a", 0, 0, 0], ["Mg", "1c", 0, 0, 0.5], ["Mg", "1f", 0.5, 0.5, 0], ["In", "1h", 0.5, 0.5, 0.5], ["In", "2r", 0, 0.5, 0.2413], ["Sn", "2s", 0.5, 0, 0.2389]], "relaxed_in": "r²SCAN", "starting_structure": "a calculated one from the Alexandria database"}, "values": {"sites": {"Sn": {"isomer_shift_mm_per_s": 2.47, "quadrupole_splitting_mm_per_s": 0.51, "Vzz_1e21_V_per_m2": -5.81, "asymmetry": 0.59, "Vzz_axis": "along c"}}}, "ground_state": {"method": "r²SCAN", "program": "dft", "energy_above_hull_meV_per_atom": 83, "magnetic_order": "none"}, "notes_on_the_results": {"notes": ["By Löwdin's projections, Sn's valence shell holds 1.61 s and 3.05 p electrons, of which the p orbital along the axis of Vzz holds 1.16 electrons, and the two across it 0.95 each on average. These counts move charge from anions to cations, so they compare only between sites with like neighbours, and to about 0.03 electron. In our tests such counts followed large changes of a gradient, but not always those of about 10%. In a few test crystals an s electron was worth about +3.6 mm/s of shift, and a p electron −0.4."]}, "run_times": {"this_property": ["r²SCAN single point with electric field gradients, 2 runs (8 atoms): 16 s (968 k-points) and 23 s (2,028 k-points) on 16 vCPUs (Intel Xeon).", "r²SCAN single point (8 atoms, 448 k-points): 41 s on 4 vCPUs (Intel Xeon).", "Together these used 13 vCPU-minutes."]}}